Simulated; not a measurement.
{"formula": "In5Cl9", "space_group": "R-3c", "property": "lattice thermal conductivity", "of": {"temperature_K": 300}, "method": {"name": "harmonic phonons by finite displacements in r²SCAN+rVV10", "program": "Our DFT code for the forces and phonopy 4.13 for the interpolation, with our own scripts for the force constants and sums", "known_error": "In our tests of r²SCAN, 11 of 136 crystals with a measured structure had an imaginary mode, and in 7 crystals whose lowest mode was at 20i to 73i cm⁻¹, VASP's lay within 9 cm⁻¹ of it."}, "notes": ["The remaining notes are on the crystal's structure and ground state.", "The gap of a halide in r²SCAN+rVV10 is typically 25 to 35% too narrow, by our tests."], "caution": "Some of these results are doubtful; see the notes after them.", "structure": {"cell": {"a": 12.248, "c": 17.315}, "sites": [["In", "12c", 0, 0, 0.1465], ["In", "18e", 0.3216, 0, 0.25], ["Cl", "18e", 0.8414, 0, 0.25], ["Cl", "36f", 0.0101, 0.1835, 0.4144]], "relaxed_in": "r²SCAN+rVV10", "starting_structure": "a measured one from the Crystallography Open Database"}, "values": {"conductivity_W_per_m_K": null}, "ground_state": {"method": "r²SCAN+rVV10", "program": "our DFT code", "energy_above_hull_meV_per_atom": 19, "magnetic_order": "none"}, "notes_on_the_results": {"notes": ["No conductivity was calculated, since the Boltzmann equation needs every phonon to be real.", "There are imaginary modes at 4 of the 4 wavevectors that were calculated. The lowest calculated mode is 30i cm⁻¹ at Γ. It has 96% of its kinetic energy on Cl, and moves the atoms mostly perpendicular to c. Cl moves furthest. So the crystal would distort at 0 K, unless zero-point motion prevents it. Heat can make such a structure stable, which harmonic phonons can't show."]}, "run_times": {"this_property": ["Our DFT code, r²SCAN+rVV10 single point, 70 runs: from 12 s (28 atoms, 32 k-points) to 72 s (56 atoms, 16 k-points) on 16 vCPUs (AMD EPYC), summing to 46 min.", "Our DFT code, r²SCAN DFPT permittivity and Born charges with their ground state (28 atoms, 3×3×3 k-mesh, further k-points of its own for the field's response): 27 s on 16 vCPUs (AMD EPYC).", "phonopy, phonon spectrum and thermal properties from given force constants (28 atoms): 3 s on 4 vCPUs (AMD EPYC).", "phonopy, phonon density of states from given force constants (28 atoms): 2 s on 4 vCPUs (AMD EPYC).", "Together these used 12 vCPU-hours."]}}